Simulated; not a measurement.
{"formula": "Tl2Hg3Se4", "space_group": "C2/c", "property": "relaxed structure and ground state", "method": {"name": "B3LYP", "program": "dft", "in_general": "The crystal is relaxed with density functional theory in a plane-wave PAW code, using B3LYP, a hybrid functional that was fitted to molecules, with a fifth of exact exchange, with spin. DFT starts from a learned potential's guess (PET-MAD or PET-OMat) where that lies near the starting structure, and from the starting structure too where the guess goes far. A few collinear magnetic orders are tried wherever a moment survives, and the relaxation keeps the starting symmetry unless such an order lowers it. All this is at 0 K, for perfectly ordered crystals, without zero-point energy, spin–orbit coupling, a Hubbard U or long-range dispersion forces. Here r²SCAN relaxes each crystal first and searches its magnetic orders. B3LYP then relaxes it again on a coarser k-mesh, and its energy is corrected to the usual mesh by the change that r²SCAN shows between the two. In HSE06, where we tested it, that leaves an error of about 2 meV per atom in an insulator, and up to 20 in a metal. Where both functionals give a crystal no moments and a gap of over 0.15 eV, and r²SCAN shows that the coarser mesh displaces its structure, that is corrected in the same way.", "caveats": ["Spin–orbit coupling, which is left out, may narrow this gap. In our tests on 202 insulators with thallium, pooled over methods from PBE and r²SCAN to hybrids and G₀W₀, it took 0.15 eV off the gap in the median, and up to 1.0."]}, "values": {"volume_Å3_per_atom": 36.87, "density_g_per_cm3": 6.64, "formation_energy_eV_per_atom": -0.312, "band_gap_eV": 2.64, "least_direct_gap_eV": 2.79, "magnetic_order": "none"}, "structure": {"cell": {"a": 13.147, "b": 7.005, "c": 15.269, "beta": 109.26}, "sites": [["Tl", "8f", 0.2122, 0.0412, 0.0806], ["Hg", "4e", 0, 0.078, 0.25], ["Hg", "8f", 0.055, 0.4342, 0.6562], ["Se", "8f", 0.0653, 0.2909, 0.4095], ["Se", "8f", 0.166, 0.1635, 0.7428]], "relaxed_in": "B3LYP", "starting_structure": "a measured one from the Crystallography Open Database", "before_relaxation": {"space_group": "C2/c", "cell": {"a": 11.977, "b": 6.926, "c": 13.203, "beta": 116.36}, "sites": [["Tl", "8f", 0.1648, 0.0865, 0.0456], ["Hg", "4e", 0, 0.1338, 0.25], ["Hg", "8f", 0.0625, 0.3835, 0.6529], ["Se", "8f", 0.0972, 0.3621, 0.4309], ["Se", "8f", 0.1828, 0.1018, 0.7631]]}}, "measured": ["Measured at an unlisted temperature: a = 11.977 Å, b = 6.926 Å, c = 13.203 Å and β = 116.36° (Johnsen et al., Chemistry of Materials, 2011; COD 4000818). The relaxed volume is 35.3% larger. In the measured cell, the relaxed fractional coordinates put every atom within 0.64 Å of its measured place."], "notes_on_the_results": {"notes": ["Relaxed Tl₂Hg₃Se₄: space group C2/c, 18 atoms in the primitive cell, 36.87 Å³ per atom, 6.64 g/cm³", "Neighbours: Tl has 4 Se at 3.09 to 3.56 Å [TlSe₄, all to one side, with angles of 79 to 173°; 1 more Se at 4.09 Å]. Hg1 has 4 Se (2 at 2.74 and 2 at 2.79 Å) [HgSe₄ tetrahedron, angles 105 to 114°]. Hg2 has 2 Se at 2.48 and 2.49 Å (171° apart). Se1 has 2 Hg at 2.48 and 2.74 Å (95° apart) and 2 Tl at 3.37 and 3.56 Å. Se2 has 2 Hg at 2.49 and 2.79 Å (99° apart) and 2 Tl at 3.09 and 3.36 Å. The shortest Hg–Hg distance is 3.61 Å.", "The strongest bonds, judged by their lengths, form layers, and the shortest contact between those is Tl–Se at 3.56 Å.", "Formation energy: −0.312 eV per atom, from hcp Tl (space group P6_3/mmc), solid Hg (space group R-3m) and trigonal Se (space group P3_121).", "Magnetism: no moments.", "r²SCAN had relaxed the crystal to 29.29 Å³ per atom.", "Band gap (B3LYP): 2.64 eV, indirect, from a point near k = (1, 0.29, 0) to a point near k = (0, 0.09, 0). The least direct gap is 2.79 eV, at a point near k = (0, 0.15, 0). Spin–orbit coupling, which is left out, may narrow this gap. In our tests on 202 insulators with thallium, pooled over methods from PBE and r²SCAN to hybrids and G₀W₀, it took 0.15 eV off the gap in the median, and up to 1.0. On this structure r²SCAN's gap is 1.83 eV, and its least direct gap is 2.01 eV. Here k is in the reciprocal axes of the conventional cell."]}, "run_times": {"this_calculation": ["r²SCAN single point, 2 runs (18 atoms): 11 s (15 k-points) and 29 s (25 k-points, spin-polarised) on 4 vCPUs (AMD EPYC).", "r²SCAN single point (18 atoms, 64 k-points): 56 s on 16 vCPUs (Intel Xeon).", "r²SCAN relaxation, 2 runs (18 atoms): 12 s (81 k-points, 2 steps) and 27 s (25 k-points, 8 steps) on 16 vCPUs.", "B3LYP relaxation (18 atoms, 15 k-points, 12 steps): 5.8 min on 16 vCPUs (AMD EPYC).", "B3LYP relaxation (18 atoms, 15 k-points, 2 steps): 39 s on 32 vCPUs (AMD EPYC).", "r²SCAN single point with band energies, 3 runs (18 atoms, 15 k-points): from 50 s (bands at 34 k-points) to 56 s (bands at 51 k-points) on 16 vCPUs (Intel Xeon), summing to 2.6 min.", "B3LYP single point with band energies (18 atoms, 15 k-points, bands at 4 k-points): 33 s on 32 vCPUs (AMD EPYC).", "Together these used 3.4 vCPU-hours."]}}